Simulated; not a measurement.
{"formula": "SnBi", "space_group": "P4/nmm", "property": "electric field gradients and quadrupole couplings", "method": {"name": "r²SCAN+rVV10", "program": "dft", "known_error": "In our tests on 74 crystals, 83 quadrupole couplings of various elements lay typically 10% from the measured ones, and within 25% four times in five, though small ones can be far off."}, "notes": ["The gradients are for atoms at rest. Vzz is the tensor's principal value of largest size. A coupling is the size of eQVzz/h, for the isotope's tabulated quadrupole moment Q (Stone, IAEA, INDC(NDS)-0833, 2021, and for Bi arXiv:2503.19488). The gradients are calculated with harder PAW data than usual, which can change the gradients at elements other than Bi by about a tenth.", "Spin–orbit coupling is left out, which can move the gradients at and beside Sn and Bi. In our tests it moved some heavy elements' by next to nothing, and Bi's in Bi₂Se₃ by over half."], "caution": "Some of these results are doubtful; see the notes after them.", "values": {"sites": {"Sn": {"Vzz_1e21_V_per_m2": null}, "Bi": {"Vzz_1e21_V_per_m2": -13.0, "asymmetry": 0.0, "Vzz_axis": "along c", "isotope": "209Bi", "quadrupole_coupling_size_MHz": 133, "highest_NQR_line_MHz": 22.1}}}, "structure": {"origin_choice": 2, "cell": {"a": 5.242, "c": 4.518}, "sites": [["Sn", "2a", 0.75, 0.25, 0], ["Bi", "2c", 0.25, 0.25, 0.3681]], "relaxed_in": "r²SCAN+rVV10", "starting_structure": "a calculated one from the Alexandria database"}, "ground_state": {"method": "r²SCAN+rVV10", "program": "dft", "energy_above_hull_meV_per_atom": 86, "magnetic_order": "none"}, "notes_on_the_results": {"notes": ["In 10²¹ V/m², Vzz comes out as −0.2 (asymmetry 0.00) at Sn. That isn't given as a value, since it changes much with the k-points.", "By Löwdin's projections, Bi's p orbital along the axis of Vzz holds 1.10 electrons, and the two across it 1.02 each on average. These counts move charge from anions to cations, so they compare only between sites with like neighbours, and to about 0.03 electron. In our tests an imbalance of under 0.2 electron followed the gradient poorly.", "The remaining notes are on the crystal's structure and ground state.", "Another structure of this formula, one built by analogy in space group Fm-3m, lies 18 meV per atom below the crystal."]}, "run_times": {"this_property": ["r²SCAN+rVV10 single point with electric field gradients, 2 runs (4 atoms, 800 eV cutoff): 35 s (3,146 k-points) and 49 s (8,100 k-points) on 16 vCPUs (Intel Xeon).", "r²SCAN+rVV10 single point (4 atoms, 1,620 k-points): 38 s on 4 vCPUs (Intel Xeon).", "Together these used 25 vCPU-minutes."]}}